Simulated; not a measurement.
{"formula": "LaCo2SnSb", "space_group": "P4/nmm", "property": "band gap", "method": {"name": "HSE06, without phonons or spin–orbit coupling", "program": "dft", "known_error": "In our tests HSE06 closed several narrow gaps, of up to 0.3 eV, and an optical one of 0.75 eV. A zero can also be false where the real crystal has a lower symmetry."}, "notes": ["The run keeps the crystal's symmetry, so it could miss a gap that needs orbitals or charges to order.", "The remaining notes are on the crystal's structure and ground state.", "r²SCAN puts the magnetic metals Cr, Fe and Co too low in energy beside many of their compounds, so one that has been made can seem unstable, most of all where that element is among its competing phases. r²SCAN puts grey tin, the reference for Sn, about 0.1 eV per atom too far below white tin, the metal (against the real difference in Mehl et al., arXiv:2010.07168). So a metal's formation energy can be about 0.1 eV too high for each Sn atom, as our fit to measured intermetallics also finds, with a wide scatter. That changes its energy above the hull only where elemental Sn is a competing phase.", "r²SCAN can give a metal moments that are too large, or that the real one lacks, and can choose the wrong order."], "caution": "Some of these results are doubtful; see the notes after them.", "values": {"band_gap_eV": 0.0}, "structure": {"origin_choice": 2, "cell": {"a": 4.43, "c": 10.188}, "sites": [["La", "2c", 0.25, 0.25, 0.2406], ["Co", "2a", 0.75, 0.25, 0], ["Co", "2c", 0.25, 0.25, 0.6285], ["Sn", "2b", 0.75, 0.25, 0.5], ["Sb", "2c", 0.25, 0.25, 0.8728]], "relaxed_in": "r²SCAN", "starting_structure": "a calculated one from the Open Quantum Materials Database"}, "ground_state": {"method": "r²SCAN", "program": "dft", "energy_above_hull_meV_per_atom": 197, "band_gap_eV": 0.0, "band_gap_with_spin_orbit_eV": 0.0, "magnetic_order": "antiferromagnetic", "kind_of_order_is_decided_in_this_method": false}, "notes_on_the_results": {"notes": ["The moments change markedly in HSE06: one on Co is 1.72 μB, against 0.38 μB in r²SCAN.", "In a metal a hybrid usually overstates the moments of d electrons, so the larger moment needn't be the right one.", "The remaining notes are on the crystal's structure and ground state.", "The magnetic order is undecided, since the lowest states are too close to rank with confidence."]}, "run_times": {"this_property": ["HSE06 single point with band energies (20 atoms, 36 k-points, bands at 8 k-points, spin-polarised): 68 s on 32 vCPUs (AMD EPYC).", "HSE06 single point (20 atoms, 36 k-points, spin-polarised): 41 s on 16 vCPUs (AMD EPYC).", "Together these used 47 vCPU-minutes."]}}